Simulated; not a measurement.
{"material": "amorphous SiO₂/largely crystalline HfO₂ with an oxide layer of 75% La and 25% Ga", "family": "dipole layers between amorphous silica and largely crystalline hafnia", "design": {"dopant": "La", "codopant": "Ga", "share": 25}, "added_cations_1e14_per_cm2": {"Ga": 1.81, "La": 5.44}, "method": "Learned potentials made this structure. NEP89 quenched the two films, and PET-MAD relaxed them, and then, with every mass set to 25 u, melted the middle of the stack at 5000 K, held it at 3200 K for 4.5 ps, cooled it to 1400 K in 9 ps and then to 100 K, and relaxed it. r²SCAN at 500 eV (PAW, Γ point, dipole correction) then relaxed it for up to 12 steps, towards 0.12 eV/Å. Atoms tagged 0 stayed where the potentials put them, and those tagged 2 moved as one body. The undoped stacks' and crystalline oxides' values were calculated beforehand in the DFT code, with the same PAW files. A threshold shift is the vacuum step of a blank, which is the same stack with a layer of HfO₂, less this stack's.", "check_against_measurements": "This method missed its check: for six elements, differences between mean shifts were 0.32 V off, where 0.25 was allowed and predicting no change gives 0.44. That supports a large change's direction, and not its size. The other quantities are unchecked. No measured shift was compared for Ga.", "limits": "There is no silicon channel, gate metal or fixed charge, and the layer was put at the interface by hand. The potentials have no explicit long-range electrostatics. PET-MAD's energies favour large dipoles more than r²SCAN's do, so it probably exaggerates differences between layers. The slab's free faces can set its gap. The melt's height is fixed by an assumed volume for each oxide, which the added thickness mostly repeats.", "note": "This is one small glass. Its step scatters from glass to glass by 0.6 to 1.2 V, depending on the layer, so only the mean of many is a prediction. A state's shares are as the DFT code divides it among the atoms, and another division would give other shares.", "zero_of_the_shifts": "The blank only adds HfO₂ to HfO₂, which should shift nothing, yet its vacuum step lies 0.26 ± 0.05 V from that of the stack with no layer, for an unknown cause. So the zero of these shifts is unsure by about that much, and those from the blank were mostly more negative than the measured ones.", "threshold_shift_of_all_cells_V": {"mean": -0.557, "standard_error": 0.062, "cells": 128, "mean_from_the_stack_with_no_layer": -0.292}, "r2SCAN": {"vacuum_step_hafnia_less_silica_eV": -1.89, "slab_gap_eV": 3.704, "highest_filled_state_shares": {"O": 0.92, "Si": 0.01, "Hf": 0.02, "La": 0.04, "Ga": 0.0}, "lowest_empty_state_shares": {"O": 0.41, "Si": 0.0, "Hf": 0.58, "La": 0.0, "Ga": 0.0}, "threshold_shift_V": 0.282, "largest_force_left_eV_per_angstrom": 0.09, "dopants": {"Ga": {"effective_coordination_number": 3.93, "oxygen_bond_angstrom": 1.836, "share_of_its_oxygens_on_Si": 0.62, "share_of_its_oxygens_on_Hf": 0.5}, "La": {"effective_coordination_number": 5.96, "oxygen_bond_angstrom": 2.463, "share_of_its_oxygens_on_Si": 0.36, "share_of_its_oxygens_on_Hf": 0.64}}, "Si_O_Si_bridges": 41, "oxygens_on_one_Si": 14, "O_O_bonds": 0}, "structure_from_the_learned_potentials": {"cell_angstrom": [10.5, 10.5, 29.0], "elements": "O O O Si O Si O Si O O O Si Si O Si O Si O O Si O O O Si Si O O O Si Si O Si O Si O Si O Si O Si O O Si O Si O O O O Si O O O O O O O O O O Si O Si O Si O O O O O Si O Hf Hf O Hf O O O O O O Hf O Hf Hf O Hf O Hf O O O O O Hf Hf Hf O O Hf O Hf O O O O Hf Hf O O O Hf O O O Hf O O Hf O O O Hf O O O O O O Hf O Hf O O O Hf O O Hf O O Hf O O La O O Ga O O Ga La La O La O La O O O La O O", "tags": "11101001101000111110100100000011100101010110010010110101001111001000111022211212212212111122111211121212112121212212112221222121211121221212122111111111111111111111", "positions_angstrom": [[2.677, 5.674, 9.762], [1.2, 3.543, 13.475], [5.934, 9.876, 12.602], [3.048, 6.274, 8.336], [6.365, 6.43, 9.88], [3.704, 4.766, 5.871], [3.866, 1.414, 7.381], [6.233, 9.696, 14.206], [10.267, 8.161, 14.069], [5.513, 8.206, 5.256], [8.051, 7.365, 11.857], [8.765, 9.824, 6.189], [5.03, 0.634, 8.198], [2.208, 0.648, 5.432], [2.088, 8.99, 11.338], [6.351, 0.617, 14.992], [5.682, 7.524, 8.888], [1.151, 9.786, 12.375], [7.734, 9.077, 14.433], [8.962, 6.721, 6.38], [3.172, 5.239, 12.311], [8.94, 5.704, 7.66], [10.147, 10.12, 5.344], [2.142, 5.871, 11.261], [7.987, 1.631, 8.176], [7.657, 6.452, 5.41], [0.04, 3.918, 8.817], [5.44, 9.821, 7.307], [5.764, 9.775, 5.7], [8.961, 4.293, 8.456], [5.438, 7.387, 12.089], [5.199, 8.898, 11.506], [1.279, 1.447, 8.893], [3.611, 1.467, 5.781], [2.461, 5.691, 5.268], [6.7, 6.545, 11.473], [8.666, 0.412, 7.379], [1.556, 0.766, 17.875], [1.766, 6.825, 7.515], [2.011, 10.488, 8.746], [6.324, 6.992, 7.454], [8.142, 4.284, 9.88], [0.27, 3.771, 12.137], [6.371, 1.542, 8.248], [6.106, 6.777, 5.848], [2.053, 9.402, 14.778], [8.414, 3.063, 7.526], [5.112, 5.533, 5.445], [3.712, 0.055, 9.143], [1.471, 6.856, 5.906], [5.79, 8.877, 9.936], [1.581, 9.444, 9.889], [4.819, 0.511, 5.104], [0.699, 5.165, 11.447], [8.879, 8.308, 6.785], [7.001, 2.544, 11.832], [3.632, 4.993, 7.492], [3.628, 3.132, 5.458], [1.851, 7.428, 11.537], [9.073, 1.694, 9.466], [0.698, 9.497, 13.907], [3.652, 9.301, 11.6], [1.202, 9.896, 5.851], [1.726, 8.403, 5.371], [7.816, 3.844, 11.43], [1.096, 9.805, 7.455], [4.09, 7.516, 8.535], [7.354, 10.024, 5.372], [9.45, 8.113, 16.998], [0.508, 2.548, 11.091], [0.103, 2.377, 9.527], [10.402, 6.494, 5.638], [4.125, 9.384, 23.462], [9.381, 9.379, 23.474], [5.271, 0.631, 23.896], [3.35, 9.145, 19.638], [1.732, 4.061, 20.265], [0.345, 2.379, 22.077], [6.739, 7.557, 20.232], [5.597, 5.883, 22.076], [5.267, 4.134, 23.891], [3.843, 5.42, 15.071], [4.121, 5.881, 23.461], [8.127, 2.38, 21.891], [8.322, 1.989, 19.715], [1.462, 0.631, 22.359], [7.73, 5.766, 18.218], [10.352, 6.624, 15.761], [1.706, 7.769, 20.185], [7.818, 9.336, 19.683], [0.348, 9.381, 22.078], [8.123, 5.883, 21.89], [7.126, 9.476, 17.813], [6.333, 4.214, 16.118], [6.842, 0.612, 20.265], [1.457, 7.63, 22.355], [4.17, 4.149, 16.592], [3.443, 2.656, 19.794], [4.15, 7.222, 19.891], [2.831, 0.636, 23.834], [0.91, 3.999, 17.974], [0.024, 7.626, 23.889], [2.581, 5.888, 19.786], [5.267, 7.632, 23.892], [6.84, 5.047, 12.063], [9.227, 7.753, 19.787], [8.085, 0.632, 23.852], [5.713, 5.873, 19.47], [4.122, 2.381, 23.463], [2.682, 5.041, 17.977], [2.87, 5.878, 21.872], [10.381, 0.312, 14.371], [1.458, 4.129, 22.356], [2.876, 9.392, 21.874], [0.28, 1.135, 16.971], [5.602, 9.384, 22.082], [8.081, 3.804, 16.909], [0.335, 5.896, 19.032], [2.828, 4.132, 23.83], [9.379, 2.377, 23.473], [0.342, 5.878, 22.073], [3.858, 0.616, 19.78], [8.082, 7.632, 23.847], [6.713, 4.132, 22.373], [0.024, 4.128, 23.891], [2.836, 0.671, 16.908], [2.875, 2.379, 21.873], [9.456, 3.653, 19.061], [2.828, 7.633, 23.824], [4.523, 2.741, 18.119], [0.295, 8.072, 18.567], [5.137, 6.022, 17.577], [9.376, 5.877, 23.472], [7.083, 4.344, 20.262], [8.081, 4.13, 23.847], [8.131, 9.389, 21.891], [8.877, 5.627, 19.813], [0.028, 0.628, 23.894], [4.151, 9.005, 17.875], [6.717, 0.632, 22.376], [1.47, 9.857, 18.753], [5.601, 2.382, 22.083], [6.712, 7.632, 22.374], [1.395, 6.264, 14.635], [9.172, 3.896, 12.37], [6.34, 2.875, 14.054], [7.538, 2.102, 17.895], [9.269, 0.294, 19.422], [2.439, 4.962, 13.951], [8.388, 2.616, 15.383], [4.284, 4.546, 20.065], [8.57, 7.674, 13.536], [1.962, 1.658, 14.933], [6.958, 7.4, 16.555], [1.683, 2.095, 18.847], [8.771, 0.391, 16.058], [1.984, 3.434, 16.347], [5.144, 0.604, 17.359], [1.37, 7.339, 17.08], [8.448, 6.435, 14.929], [9.991, 4.785, 16.648], [3.267, 7.687, 15.812], [5.306, 8.7, 15.085], [4.273, 2.613, 15.194]]}, "structure_after_r2SCAN": {"cell_angstrom": [10.5, 10.5, 29.0], "elements": "O O O Si O Si O Si O O O Si Si O Si O Si O O Si O O O Si Si O O O Si Si O Si O Si O Si O Si O Si O O Si O Si O O O O Si O O O O O O O O O O Si O Si O Si O O O O O Si O Hf Hf O Hf O O O O O O Hf O Hf Hf O Hf O Hf O O O O O Hf Hf Hf O O Hf O Hf O O O O Hf Hf O O O Hf O O O Hf O O Hf O O O Hf O O O O O O Hf O Hf O O O Hf O O Hf O O Hf O O La O O Ga O O Ga La La O La O La O O O La O O", "tags": "11101001101000111110100100000011100101010110010010110101001111001000111022211212212212111122111211121212112121212212112221222121211121221212122111111111111111111111", "positions_angstrom": [[2.638, 5.674, 9.748], [1.091, 3.541, 13.442], [5.874, 9.856, 12.542], [3.048, 6.274, 8.336], [6.279, 6.36, 9.858], [3.704, 4.766, 5.871], [3.866, 1.414, 7.381], [6.133, 9.679, 14.142], [10.155, 8.131, 13.959], [5.513, 8.206, 5.256], [7.958, 7.327, 11.783], [8.765, 9.824, 6.189], [5.03, 0.634, 8.198], [2.208, 0.648, 5.432], [2.039, 8.961, 11.309], [6.258, 0.605, 14.912], [5.673, 7.498, 8.879], [1.087, 9.78, 12.313], [7.612, 9.019, 14.391], [8.962, 6.721, 6.38], [3.092, 5.166, 12.269], [8.94, 5.704, 7.66], [10.147, 10.12, 5.344], [2.078, 5.846, 11.236], [7.987, 1.631, 8.176], [7.657, 6.452, 5.41], [0.04, 3.918, 8.817], [5.44, 9.821, 7.307], [5.764, 9.775, 5.7], [8.961, 4.293, 8.456], [5.35, 7.347, 12.054], [5.146, 8.863, 11.462], [1.288, 1.439, 8.899], [3.611, 1.467, 5.781], [2.461, 5.691, 5.268], [6.611, 6.497, 11.441], [8.666, 0.412, 7.379], [1.422, 0.75, 17.775], [1.766, 6.825, 7.515], [2.014, 10.477, 8.744], [6.324, 6.992, 7.454], [8.12, 4.302, 9.861], [0.187, 3.773, 12.097], [6.371, 1.542, 8.248], [6.106, 6.777, 5.848], [1.904, 9.364, 14.733], [8.414, 3.063, 7.526], [5.112, 5.533, 5.445], [3.713, 0.049, 9.139], [1.471, 6.856, 5.906], [5.789, 8.841, 9.919], [1.569, 9.406, 9.851], [4.819, 0.511, 5.104], [0.613, 5.173, 11.412], [8.879, 8.308, 6.785], [6.922, 2.522, 11.729], [3.632, 4.993, 7.492], [3.628, 3.132, 5.458], [1.82, 7.404, 11.547], [9.07, 1.695, 9.461], [0.579, 9.468, 13.825], [3.604, 9.287, 11.569], [1.202, 9.896, 5.851], [1.726, 8.403, 5.371], [7.75, 3.826, 11.383], [1.096, 9.805, 7.455], [4.09, 7.516, 8.535], [7.354, 10.024, 5.372], [9.321, 8.11, 16.885], [0.48, 2.547, 11.077], [0.101, 2.369, 9.511], [10.402, 6.494, 5.638], [3.986, 9.362, 23.348], [9.243, 9.357, 23.36], [5.133, 0.609, 23.782], [3.204, 9.127, 19.527], [1.585, 4.038, 20.164], [0.207, 2.357, 21.964], [6.594, 7.542, 20.121], [5.458, 5.86, 21.963], [5.129, 4.111, 23.777], [3.731, 5.419, 15.012], [3.982, 5.858, 23.348], [7.989, 2.357, 21.777], [8.177, 1.967, 19.59], [1.324, 0.609, 22.246], [7.597, 5.743, 18.109], [10.234, 6.605, 15.667], [1.555, 7.751, 20.079], [7.667, 9.315, 19.564], [0.21, 9.358, 21.965], [7.984, 5.86, 21.777], [6.986, 9.452, 17.697], [6.208, 4.2, 16.02], [6.706, 0.586, 20.156], [1.319, 7.607, 22.242], [4.048, 4.117, 16.5], [3.314, 2.628, 19.684], [3.999, 7.193, 19.778], [2.693, 0.613, 23.721], [0.771, 3.971, 17.866], [-0.114, 7.603, 23.775], [2.431, 5.862, 19.674], [5.129, 7.609, 23.779], [6.76, 5.006, 12.047], [9.079, 7.736, 19.677], [7.947, 0.609, 23.739], [5.561, 5.848, 19.371], [3.984, 2.358, 23.35], [2.554, 4.993, 17.884], [2.732, 5.855, 21.759], [10.253, 0.277, 14.282], [1.32, 4.107, 22.243], [2.738, 9.369, 21.76], [0.144, 1.124, 16.882], [5.464, 9.362, 21.969], [7.954, 3.786, 16.805], [0.183, 5.872, 18.938], [2.689, 4.11, 23.716], [9.241, 2.354, 23.36], [0.204, 5.856, 21.96], [3.717, 0.59, 19.681], [7.944, 7.609, 23.734], [6.574, 4.109, 22.259], [-0.114, 4.106, 23.778], [2.697, 0.659, 16.809], [2.736, 2.356, 21.759], [9.311, 3.619, 18.94], [2.69, 7.611, 23.711], [4.4, 2.716, 18.018], [0.148, 8.055, 18.465], [4.996, 6.001, 17.483], [9.238, 5.855, 23.359], [6.946, 4.315, 20.157], [7.943, 4.108, 23.733], [7.993, 9.366, 21.778], [8.735, 5.616, 19.701], [-0.11, 0.606, 23.78], [4.007, 8.987, 17.774], [6.578, 0.61, 22.263], [1.333, 9.843, 18.65], [5.463, 2.359, 21.97], [6.574, 7.61, 22.26], [1.282, 6.25, 14.562], [9.09, 3.874, 12.335], [6.242, 2.863, 13.959], [7.387, 2.08, 17.778], [9.119, 0.267, 19.294], [2.334, 4.94, 13.906], [8.267, 2.609, 15.286], [4.143, 4.521, 19.974], [8.464, 7.642, 13.456], [1.838, 1.631, 14.827], [6.825, 7.364, 16.444], [1.553, 2.07, 18.753], [8.645, 0.359, 15.98], [1.851, 3.416, 16.239], [5.01, 0.582, 17.221], [1.235, 7.277, 17.025], [8.329, 6.391, 14.836], [9.867, 4.774, 16.548], [3.138, 7.667, 15.759], [5.16, 8.724, 15.009], [4.161, 2.578, 15.099]]}, "run_times": ["melt and quench of 2 cells with the learned potential PET-MAD, 64 runs (164 atoms): 2,234 to 7,259 s each on 4 vCPUs (AMD EPYC, Intel Xeon).", "r²SCAN relaxation, 128 runs (164 atoms): 120 to 1,363 s each on 16 vCPUs (AMD EPYC, Intel Xeon).", "HSE06 single point, 4 runs (164 atoms): 431 to 812 s each on 16 vCPUs (AMD EPYC, Intel Xeon)."]}